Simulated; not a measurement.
{"what": "Modifying a surface, as before an etch: N replaced by O, on bare ZrN(100)", "coverage": "6 exchanges in the cell, which is 7.2 per nm², or 3/4 for each (1×1) cell of the unreconstructed face", "series": "The coverage changes, through 1, 2, 4, 6 and 8 in the cell.", "method": "Plane-wave PAW DFT in our DFT code, with a smooth cutoff centred on 570 eV, a shifted 4×4 mesh, a dipole correction, and Gaussian smearing of 0.2 eV, extrapolated to zero. Slabs and gases were relaxed in r²SCAN+rVV10. RPBE and rev-vdW-DF2 are single points on the r²SCAN+rVV10 structures and lattice, and of those only rev-vdW-DF2 has dispersion. The cell keeps the untreated lattice, so a modified layer can be strained. Energies have no zero-point, thermal or spin–orbit terms, and none is a barrier. Each slab's energy had a search for lower electronic states, spin-polarised ones included. Each gas is the lowest of a few shapes, in each functional's own lowest spin, which needn't be the measured ground state.", "starting_surface": "Zr₃₂N₃₂, over 83.8 Å². The slab was cut from the bulk crystal, with 4 atomic layers. The lowest 2 are held at the bulk's places.", "search": "Basin hopping with short anneals, on the learned potentials PET-MAD-XS and PET-MAD-S (1.6), which have no spin, tried 9,914 structures, with the added atoms on the surface, in its bonds and beneath it. The lowest structures on like materials were also tried here, first on a learned potential. The surface's own atoms could move, but none was added or lost beyond the exchange, which fixes only the net composition. A structure didn't count if a molecule had come off, if two like added atoms had bonded, if one lay among the held atoms, or if it stood over 6 Å above the starting top. DFT calculated 16 of them and relaxed 10, with PET-MAD-S choosing the optimiser's steps. DFT ranked them without spin, apart from the few that had a search for lower states, and then tried 6 of the others again with spin. The lowest in this cell needn't be the real surface's form, nor one that it can reach.", "known_errors": "This surface's values haven't been checked against measurements. On elemental metals, r²SCAN+rVV10 overbound 14 measured adatoms by a mean 12% of their bonds (0.41 eV), and RPBE erred by 5%. Against nine measured enthalpies of reactions among main-group gases, the bare electronic energies were off by a mean 2% (0.16 eV) in r²SCAN+rVV10, 8% in RPBE, 5% in rev-vdW-DF2 and 2% in HSE06. Against four of tungsten's fluorides, which also lack spin–orbit coupling, r²SCAN+rVV10 overbound by a mean 7% (0.9 eV). Removal energies haven't been checked against measurements, and aren't etch rates. They can jump by several eV between coverages, with how well the hole heals. Of about 1,600 whose remaining atoms another calculation also reached, a fifth were over 10% lower with the rest in its lowest known form. RPBE's removal energies can be far below the others'. In one test each on Si, TiN and HfO₂, relaxing the slabs in RPBE at its own volume raised them by 1, 5 and 19% (up to 0.65 eV), which closed under a fifth of that difference. A second search, twice as hard and from another seed, ended over 0.05 eV a cell above or below the first in 3 of 78 plain overlayers, and in 33 of 76 rebuilt layers. Those 33 differed by a median 3% of the mean reaction energy (0.04 eV), and four by over 10%. On the same structures and one k-point, VASP differed from our DFT code by a mean 0.7% in both 173 reaction energies (0.01 eV) and 100 removal energies (0.03 eV).", "lowest_structure_in_r²SCAN+rVV10": "The added atoms lie on the surface, and break none of its back bonds.", "reaction_energies_eV (negative is downhill)": [{"reaction": "N(surface) + H₂O(g) + 1/2 H₂(g) → O(surface) + NH₃(g)", "mean_from_the_starting_surface": {"r²SCAN+rVV10": -0.14, "RPBE": -0.1, "rev-vdW-DF2": -0.07}, "methods_on_its_sign": "they agree", "mean_from_4_to_6_in_the_cell": {"r²SCAN+rVV10": 0.16, "RPBE": 0.11, "rev-vdW-DF2": 0.34}}, {"reaction": "N(surface) + 1/2 O₂(g) → O(surface) + 1/2 N₂(g)", "mean_from_the_starting_surface": {"r²SCAN+rVV10": -1.63, "RPBE": -1.65, "rev-vdW-DF2": -1.65}, "methods_on_its_sign": "they agree"}], "taking_off_an_atom": {"about": "The energy to take one atom of the surface into the gas, alone or with ligands from within 5 Å. PET-MAD-S ranked up to 12 unlike atoms that have enough within that reach, mostly with only their own and the nearest others, and DFT relaxed what the easiest of those left behind. That had no further search, so each value is an upper bound on its reaction's energy in this cell. A lone atom was taken from a modified site. Bonds and moves are net changes, since a like atom can drop into the hole. Only these products were tried.", "from_this_surface": [{"leaves_as": "Zr(g)", "its_unpaired_electrons_in_r²SCAN+rVV10": 4, "energy_eV": {"r²SCAN+rVV10": 6.83, "RPBE": 6.08, "rev-vdW-DF2": 7.33}, "methods_on_the_sign": "they agree", "bonds_cut": {"Zr–N": 2, "Zr–O": 3}, "atoms_tried": 9, "largest_move_of_the_rest_Å": 0.22}, {"leaves_as": "ZrO₂(g)", "its_unpaired_electrons_in_r²SCAN+rVV10": 0, "energy_eV": {"r²SCAN+rVV10": 8.59, "RPBE": 6.25, "rev-vdW-DF2": 8.15}, "methods_on_the_sign": "they agree", "bonds_cut": {"Zr–N": 2, "Zr–O": 7}, "its_ligands": "It had 2 of its 2 ligands already.", "atoms_tried": 11, "largest_move_of_the_rest_Å": 0.26}, {"leaves_as": "NO(g)", "its_unpaired_electrons_in_r²SCAN+rVV10": 1, "energy_eV": {"r²SCAN+rVV10": 9.59, "RPBE": 7.72, "rev-vdW-DF2": 9.26}, "methods_on_the_sign": "they agree", "bonds_cut": {"Zr–N": 6, "Zr–O": 5}, "its_ligands": "It had none of its 1 ligand, and took 1 from other atoms.", "atoms_tried": 6, "largest_move_of_the_rest_Å": 0.32}], "from_the_starting_surface": [{"leaves_as": "Zr(g)", "its_unpaired_electrons_in_r²SCAN+rVV10": 4, "energy_eV": {"r²SCAN+rVV10": 8.88, "RPBE": 8.31, "rev-vdW-DF2": 9.48}, "methods_on_the_sign": "they agree", "bonds_cut": {"Zr–N": 5}, "atoms_tried": 1, "largest_move_of_the_rest_Å": 0.18}]}, "the_modified_layer": {"about": "All in r²SCAN+rVV10, as means over each group. For the surface's own atoms, two numbers are the values before and after the modification. Bonds are judged by distance. A back bond joins two of the starting surface's atoms, other than H and terminal groups, and counts as broken once it's 25% longer or another atom has gone into it. ICOHP (more negative for a stronger covalent bond, and not a bond energy) and the bond order ICOBI come from our DFT code's own, still provisional projection, and compare only between bonds of the same elements. Bader's charges are left out where their basins are in doubt. Löwdin's depend on the projection, and show only trends.", "added_atoms": [{"atoms": "5 O, bonded to 5 Zr", "height_over_those_Å": 0.51, "Bader_charge_e": -1.47, "Löwdin_charge_e": -0.74, "O–Zr": {"length_Å": 2.333, "range_Å": [2.17, 2.54], "ICOHP_eV": -2.68, "ICOBI": 0.35}}, {"atoms": "1 O, bonded to 2 Zr", "height_over_those_Å": 1.3, "Bader_charge_e": -1.26, "Löwdin_charge_e": -0.71, "O–Zr": {"length_Å": 2.037, "range_Å": [2.0, 2.07], "ICOHP_eV": -5.83, "ICOBI": 0.88}}], "lowest_and_highest_added_atom_over_the_starting_top_Å": [-0.26, 1.35], "mean_distance_to_the_nearest_like_added_atom_Å": {"O": 2.75}, "the_surface's_atoms": [{"atoms": "5 Zr, bonded to 1 O of the added atoms", "rise_Å": -0.03, "Bader_charge_e": [1.91, 1.72], "change_of_Löwdin_charge_e": -0.06, "back_bonds_an_atom": {"before": 6.0, "kept": 4.4, "lost_in_the_exchange": 1.6}, "kept_back_bonds": {"to": "N", "length_Å": [2.288, 2.281], "ICOHP_eV": [-3.19, -3.26], "ICOBI": [0.429, 0.446]}}, {"atoms": "3 Zr, bonded to 2 O of the added atoms", "rise_Å": -0.04, "Bader_charge_e": [1.99, 1.86], "change_of_Löwdin_charge_e": -0.03, "back_bonds_an_atom": {"before": 5.0, "kept": 3.0, "lost_in_the_exchange": 2.0}, "kept_back_bonds": {"to": "N", "length_Å": [2.25, 2.233], "ICOHP_eV": [-3.76, -3.86], "ICOBI": [0.599, 0.618]}}, {"atoms": "4 Zr, bonded to 3 O of the added atoms", "rise_Å": 0.02, "Bader_charge_e": [1.99, 1.72], "change_of_Löwdin_charge_e": -0.04, "back_bonds_an_atom": {"before": 5.0, "kept": 2.0, "lost_in_the_exchange": 3.0}, "kept_back_bonds": {"to": "N", "length_Å": [2.245, 2.225], "ICOHP_eV": [-3.78, -3.97], "ICOBI": [0.604, 0.638]}}, {"atoms": "1 Zr, bonded to 4 O of the added atoms", "rise_Å": 0.2, "Bader_charge_e": [1.99, 2.19], "change_of_Löwdin_charge_e": 0.21, "back_bonds_an_atom": {"before": 5.0, "kept": 2.0, "lost_in_the_exchange": 3.0}, "kept_back_bonds": {"to": "N", "length_Å": [2.23, 2.248], "ICOHP_eV": [-3.84, -3.78], "ICOBI": [0.62, 0.605]}}], "broken_back_bonds_in_the_cell": 0}, "levels_eV": {"work_function_before_and_after": {"r²SCAN+rVV10": [2.29, 2.61], "RPBE": [2.13, 2.46], "rev-vdW-DF2": [2.72, 3.05]}, "its_change": {"r²SCAN+rVV10": 0.33, "RPBE": 0.33, "rev-vdW-DF2": 0.33}}, "other_structures": {"others_that_r²SCAN+rVV10_relaxed_to_within_0.01_to_0.2_eV_a_cell": 3, "some_with_other_sites_or_bonds (which needn't be the next lowest)": [{"r²SCAN+rVV10_energy_above_this_one_eV_a_cell": 0.36, "added_atoms": "4 O bonded to 5 Zr; 1 O bonded to 1 Zr; 1 O bonded to 6 Zr, with at least one of those over 0.6 Å above it. Broken bonds of the surface's own: 0."}, {"r²SCAN+rVV10_energy_above_this_one_eV_a_cell": 0.46, "added_atoms": "4 O bonded to 5 Zr; 1 O bonded to 2 Zr; 1 O bonded to 6 Zr, with at least one of those over 0.6 Å above it. Broken bonds of the surface's own: 0."}]}, "structure": {"about": "Relaxed in r²SCAN+rVV10, in Cartesian Å, and without its 32 deepest atoms.", "cell": [[9.154, 0.0, 0.0], [0.0, 9.154, 0.0], [0.0, 0.0, 26.0]], "added": ["O 3.41 1.14 10.27", "O 2.39 4.44 9.02", "O 6.85 4.58 8.97", "O 9.14 6.89 8.96", "O 2.06 8.94 8.66", "O 4.78 2.52 8.66"], "others": ["N 0.08 2.24 9.02", "N 4.52 6.96 9.01", "Zr 2.30 2.18 8.97", "Zr 4.56 0.00 8.97", "N 6.77 0.05 8.97", "Zr 0.01 4.51 8.79", "Zr 6.81 6.91 8.74", "Zr 9.02 0.03 8.74", "Zr 4.61 4.73 8.72", "Zr 7.00 2.29 8.72", "Zr 2.29 6.75 8.69", "N 2.33 2.26 6.70", "N 4.55 0.02 6.68", "Zr 4.57 6.88 6.62", "Zr 0.03 2.29 6.60", "N 0.00 9.13 6.59", "Zr 6.84 0.01 6.59", "Zr 2.29 4.56 6.59", "N 4.60 4.56 6.59", "N 6.83 2.29 6.57", "Zr 9.14 6.83 6.56", "Zr 6.90 4.59 6.56", "N 6.84 6.90 6.56", "N 2.28 6.90 6.55", "Zr 4.57 2.29 6.50", "Zr 2.29 0.01 6.50"]}, "run_times": ["r²SCAN+rVV10 relaxation of the starting surface in our DFT code, with other functionals' single points (64 atoms): 1,320 s on 16 vCPUs (AMD EPYC).", "r²SCAN+rVV10 relaxations of a gas in our DFT code, with other functionals' single points, 8 runs (1 to 4 atoms): 29 to 800 s each on 8 vCPUs (AMD EPYC, AMD EPYC 9755, Intel Xeon).", "relaxations with the treatment undone, on the learned potential PET-MAD-S (1.6): 52 s on 32 vCPUs (AMD EPYC 9755).", "r²SCAN+rVV10 relaxations of the surfaces that products leave behind, in our DFT code, with other functionals' single points, 2 runs (61 to 63 atoms): 654 to 2,663 s each on 32 vCPUs (AMD EPYC, Intel Xeon).", "basin hopping on the learned potentials PET-MAD-XS and PET-MAD-S (1.6), 2 runs (64 atoms): 515 to 851 s each on 16 vCPUs (AMD EPYC, Intel Xeon).", "r²SCAN+rVV10 relaxations of a coverage's candidates in our DFT code, with other functionals' single points, 2 runs (64 atoms): 2,231 to 2,626 s each on 32 vCPUs (AMD EPYC).", "relaxations with a learned potential, and not DFT (64 atoms): 1 s on one shared H100."]}